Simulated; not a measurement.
{"formula": "SrMnSn", "space_group": "P4/nmm", "property": "electric field gradients and quadrupole couplings", "method": {"name": "r²SCAN", "program": "dft", "known_error": "In our tests on 74 crystals, none a known magnet or with a U, 83 quadrupole couplings lay typically 10% from the measured ones, but small ones can be far off, and in four salts with nearly degenerate d orbitals Fe's Mössbauer splittings were mostly 1.6 to 3 times too large."}, "notes": ["The gradients are for atoms at rest. Vzz is the tensor's principal value of largest size. A coupling is the size of eQVzz/h, for the isotope's tabulated quadrupole moment Q (Stone, IAEA, INDC(NDS)-0833, 2021).", "Spin–orbit coupling is left out, which can move the gradients at and beside Sn. In our tests it moved some heavy elements' by next to nothing, and Bi's in Bi₂Se₃ by over half.", "The gradients are those of the magnetic state, whose order, uneven filling of the orbitals or slight distortion can give a site a gradient or an asymmetry that the structure's symmetry forbids. Where it makes a site's atoms differ, the largest is given. An NQR line leaves out the hyperfine field of that order, which would split it.", "The remaining notes are on the crystal's structure and ground state.", "The ground state's two gaps alone don't show whether spin–orbit coupling has inverted the bands.", "r²SCAN can choose the wrong magnetic order, or give one to a crystal that really has none."], "caution": "The crystal's structure or ground state is in some doubt; see the notes after the results.", "structure": {"origin_choice": 2, "cell": {"a": 4.675, "c": 7.704}, "sites": [["Sr", "2c", 0.25, 0.25, 0.3255], ["Mn", "2a", 0.75, 0.25, 0], ["Sn", "2c", 0.25, 0.25, 0.7891]], "relaxed_in": "r²SCAN", "starting_structure": "a measured one from the Crystallography Open Database"}, "values": {"sites": {"Sr": {"Vzz_1e21_V_per_m2": 1.51, "asymmetry": 0.0, "isotope": "87Sr", "quadrupole_coupling_size_MHz": 11.2, "highest_NQR_line_MHz": 1.86}, "Mn": {"Vzz_1e21_V_per_m2": 0.59, "asymmetry": 0.0, "Vzz_axis": "along c", "isotope": "55Mn", "quadrupole_coupling_size_MHz": 4.73, "highest_NQR_line_MHz": 1.42}, "Sn": {"Vzz_1e21_V_per_m2": 3.01, "asymmetry": 0.0}}}, "ground_state": {"method": "r²SCAN", "program": "dft", "energy_above_hull_meV_per_atom": 0, "magnetic_order": "antiferromagnetic"}, "notes_on_the_results": {"notes": ["By Löwdin's projections, Mn's d orbitals hold 5.44 electrons, and dxy + dx²−y² − (dxz + dyz)/2 − dz² is +0.02, with z along the axis of Vzz. These counts move charge from anions to cations, so they compare only between sites with like neighbours, and to about 0.03 electron. A positive imbalance makes Vzz more positive, but uneven p orbitals, which aren't counted, often outweigh it.", "The remaining notes are on the crystal's structure and ground state.", "Calculated moments can open a gap as narrow as this crystal's in one that is really a metal, as r²SCAN's do in TaSe₂, though a real gap may also be wider."]}, "run_times": {"this_property": ["r²SCAN single point with electric field gradients (12 atoms, 128 k-points, spin-polarised): 23 s on 4 vCPUs (AMD EPYC).", "r²SCAN single point (12 atoms, 128 k-points, spin-polarised): 30 s on 4 vCPUs (AMD EPYC).", "Together these used 3.5 vCPU-minutes."]}}